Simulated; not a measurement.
{"series": "Wet etching by water, with 4 further water molecules: Si–OSiH₃, with F or OSiH₃ on the centre", "what_changes": "the number of OSiH₃ groups on the centre", "about": "These values are gathered from the members' own records, and the series may have further members that aren't given here. A pair of members is compared in the methods that have both. The methods disagree on it if two put it in opposite orders, each by more than any stated margin, and it's otherwise too close to tell if one is within that margin. Signs are counted likewise. A percentage is null where the mean size is within the margin. Agreement between methods doesn't show that they're right.", "quantities": [{"quantity": "the free-energy barrier at 25 °C, in kJ/mol, as the largest rise from the separate reactants, their complex or an intermediate", "methods_and_checks": ["Each cluster is a free molecule, whose name gives the bond that breaks after a dash, or as atoms 1 and 2 of its SMILES, and one step's rate isn't a film's etch rate. The functionals' values are def2-TZVPD single points by PySCF 2.15.1, in SMD water unless another continuum is named, on B3LYP-D4's structures, which a learned potential proposed, and with B3LYP-D4's vibrations. Any CCSD(T) is Psi4 1.11's DLPNO, with MP2's correction to the basis limit and ωB97M-V's solvation. The separate reactants are the cluster alone, and the etchant with its waters, each at 1 mol/L but for water, which is pure. Every method's barrier is along the path whose top is the lowest found by ωB97M-V, though it may start from a minimum beside that path, and every method's highest free energy is on that same path, which needn't be the lowest by the other methods. These calculations missed their check against measurements. ωB97M-V's barriers are 13 kJ/mol (17%) off on average for molecules in water, and order 49 of 53 clearly different pairs rightly, but its differences are about as far off as the measured ones are large. Against films' etch rates it's 27 kJ/mol (30%) off for Si, Ge and their compounds, and 44 (54%) too low for metals' oxides. It orders only 24 of 35 clear pairs of films rightly, and wrongly makes nitride faster than silica in dilute HF, and Ge slower than Si in H₂O₂."], "members": [{"member": "SiF₃–OSiH₃", "note": "Associative.", "ωB97M-V": 32.4, "PBE0-D3(BJ)": 36.6, "r²SCAN-D4": 30.5, "LC-ωPBE-D3(BJ)": 38.3, "CCSD(T)": 40.8, "ωB97M-V in C-PCM": 39.6}, {"member": "Si(OSiH₃)F₂–OSiH₃", "note": "Associative.", "ωB97M-V": 45.3, "PBE0-D3(BJ)": 50.3, "r²SCAN-D4": 42.5, "LC-ωPBE-D3(BJ)": 50.2, "ωB97M-V in C-PCM": 55.1}], "agreement": {"margin": 4.0, "all methods": {"on_each_member's_sign": {"agree": 2, "disagree": 0}, "on_each_pair's_order": {"agree": 1, "disagree": 0}}, "PBE0-D3(BJ) against ωB97M-V": {"on_each_member's_sign": {"agree": 2, "disagree": 0}, "on_each_pair's_order": {"agree": 1, "disagree": 0}, "mean_difference": 4.6, "mean_absolute_difference_as_percent_of_the_mean_size": 11.8, "mean_absolute_difference_in_changes_between_members_as_percent_of_their_mean_size": 6.2}, "r²SCAN-D4 against ωB97M-V": {"on_each_member's_sign": {"agree": 2, "disagree": 0}, "on_each_pair's_order": {"agree": 1, "disagree": 0}, "mean_difference": -2.35, "mean_absolute_difference_as_percent_of_the_mean_size": 6.0, "mean_absolute_difference_in_changes_between_members_as_percent_of_their_mean_size": 7.0}, "LC-ωPBE-D3(BJ) against ωB97M-V": {"on_each_member's_sign": {"agree": 2, "disagree": 0}, "on_each_pair's_order": {"agree": 1, "disagree": 0}, "mean_difference": 5.4, "mean_absolute_difference_as_percent_of_the_mean_size": 13.9, "mean_absolute_difference_in_changes_between_members_as_percent_of_their_mean_size": 7.8}, "ωB97M-V in C-PCM against ωB97M-V": {"on_each_member's_sign": {"agree": 2, "disagree": 0}, "on_each_pair's_order": {"agree": 1, "disagree": 0}, "mean_difference": 8.5, "mean_absolute_difference_as_percent_of_the_mean_size": 21.9, "mean_absolute_difference_in_changes_between_members_as_percent_of_their_mean_size": 20.2}}}, {"quantity": "the path's highest free energy above the separate reactants at 25 °C, in kJ/mol", "methods_and_checks": ["Each cluster is a free molecule, whose name gives the bond that breaks after a dash, or as atoms 1 and 2 of its SMILES, and one step's rate isn't a film's etch rate. The functionals' values are def2-TZVPD single points by PySCF 2.15.1, in SMD water unless another continuum is named, on B3LYP-D4's structures, which a learned potential proposed, and with B3LYP-D4's vibrations. Any CCSD(T) is Psi4 1.11's DLPNO, with MP2's correction to the basis limit and ωB97M-V's solvation. The separate reactants are the cluster alone, and the etchant with its waters, each at 1 mol/L but for water, which is pure. Every method's barrier is along the path whose top is the lowest found by ωB97M-V, though it may start from a minimum beside that path, and every method's highest free energy is on that same path, which needn't be the lowest by the other methods. These calculations missed their check against measurements. ωB97M-V's barriers are 13 kJ/mol (17%) off on average for molecules in water, and order 49 of 53 clearly different pairs rightly, but its differences are about as far off as the measured ones are large. Against films' etch rates it's 27 kJ/mol (30%) off for Si, Ge and their compounds, and 44 (54%) too low for metals' oxides. It orders only 24 of 35 clear pairs of films rightly, and wrongly makes nitride faster than silica in dilute HF, and Ge slower than Si in H₂O₂."], "members": [{"member": "SiF₃–OSiH₃", "ωB97M-V": 32.4, "PBE0-D3(BJ)": 36.6, "r²SCAN-D4": 29.0, "LC-ωPBE-D3(BJ)": 38.3, "CCSD(T)": 40.8, "ωB97M-V in C-PCM": 39.6}, {"member": "Si(OSiH₃)F₂–OSiH₃", "ωB97M-V": 45.3, "PBE0-D3(BJ)": 50.3, "r²SCAN-D4": 42.5, "LC-ωPBE-D3(BJ)": 50.2, "ωB97M-V in C-PCM": 55.1}], "agreement": {"margin": 4.0, "all methods": {"on_each_member's_sign": {"agree": 2, "disagree": 0}, "on_each_pair's_order": {"agree": 1, "disagree": 0}}, "PBE0-D3(BJ) against ωB97M-V": {"on_each_member's_sign": {"agree": 2, "disagree": 0}, "on_each_pair's_order": {"agree": 1, "disagree": 0}, "mean_difference": 4.6, "mean_absolute_difference_as_percent_of_the_mean_size": 11.8, "mean_absolute_difference_in_changes_between_members_as_percent_of_their_mean_size": 6.2}, "r²SCAN-D4 against ωB97M-V": {"on_each_member's_sign": {"agree": 2, "disagree": 0}, "on_each_pair's_order": {"agree": 1, "disagree": 0}, "mean_difference": -3.1, "mean_absolute_difference_as_percent_of_the_mean_size": 8.0, "mean_absolute_difference_in_changes_between_members_as_percent_of_their_mean_size": 4.7}, "LC-ωPBE-D3(BJ) against ωB97M-V": {"on_each_member's_sign": {"agree": 2, "disagree": 0}, "on_each_pair's_order": {"agree": 1, "disagree": 0}, "mean_difference": 5.4, "mean_absolute_difference_as_percent_of_the_mean_size": 13.9, "mean_absolute_difference_in_changes_between_members_as_percent_of_their_mean_size": 7.8}, "ωB97M-V in C-PCM against ωB97M-V": {"on_each_member's_sign": {"agree": 2, "disagree": 0}, "on_each_pair's_order": {"agree": 1, "disagree": 0}, "mean_difference": 8.5, "mean_absolute_difference_as_percent_of_the_mean_size": 21.9, "mean_absolute_difference_in_changes_between_members_as_percent_of_their_mean_size": 20.2}}}, {"quantity": "the free energy of the whole reaction with the neutral reagent, between separate molecules with no explicit water at 25 °C, in kJ/mol", "methods_and_checks": ["Each cluster is a free molecule, whose name gives the bond that breaks after a dash, or as atoms 1 and 2 of its SMILES, and one step's rate isn't a film's etch rate. The functionals' values are def2-TZVPD single points by PySCF 2.15.1, in SMD water unless another continuum is named, on B3LYP-D4's structures, which a learned potential proposed, and with B3LYP-D4's vibrations. Any CCSD(T) is Psi4 1.11's DLPNO, with MP2's correction to the basis limit and ωB97M-V's solvation. The separate reactants are the cluster alone, and the etchant with its waters, each at 1 mol/L but for water, which is pure.", "Against eight measured equilibria, ωB97M-V's net reactions are 28 kJ/mol (109%) too favourable for the four in which HF replaces a borate's OH, and 6 (47%) off on average for the rest."], "members": [{"member": "SiF₃–OSiH₃", "ωB97M-V": 1.5, "PBE0-D3(BJ)": 1.7, "r²SCAN-D4": 0.1, "LC-ωPBE-D3(BJ)": 3.7, "CCSD(T)": 4.0, "ωB97M-V in C-PCM": 2.2}, {"member": "Si(OSiH₃)F₂–OSiH₃", "ωB97M-V": 6.5, "PBE0-D3(BJ)": 7.6, "r²SCAN-D4": 5.5, "LC-ωPBE-D3(BJ)": 9.4, "CCSD(T)": 9.1, "ωB97M-V in C-PCM": 7.0}], "agreement": {"margin": 4.0, "all methods": {"on_each_member's_sign": {"agree": 1, "disagree": 0, "too_close_to_tell": 1}, "on_each_pair's_order": {"agree": 1, "disagree": 0}}, "PBE0-D3(BJ) against ωB97M-V": {"on_each_member's_sign": {"agree": 1, "disagree": 0, "too_close_to_tell": 1}, "on_each_pair's_order": {"agree": 1, "disagree": 0}, "mean_difference": 0.65, "mean_absolute_difference_as_percent_of_the_mean_size": null, "mean_absolute_difference_in_changes_between_members_as_percent_of_their_mean_size": 18.0}, "r²SCAN-D4 against ωB97M-V": {"on_each_member's_sign": {"agree": 1, "disagree": 0, "too_close_to_tell": 1}, "on_each_pair's_order": {"agree": 1, "disagree": 0}, "mean_difference": -1.2, "mean_absolute_difference_as_percent_of_the_mean_size": null, "mean_absolute_difference_in_changes_between_members_as_percent_of_their_mean_size": 8.0}, "LC-ωPBE-D3(BJ) against ωB97M-V": {"on_each_member's_sign": {"agree": 1, "disagree": 0, "too_close_to_tell": 1}, "on_each_pair's_order": {"agree": 1, "disagree": 0}, "mean_difference": 2.55, "mean_absolute_difference_as_percent_of_the_mean_size": null, "mean_absolute_difference_in_changes_between_members_as_percent_of_their_mean_size": 14.0}, "CCSD(T) against ωB97M-V": {"on_each_member's_sign": {"agree": 1, "disagree": 0, "too_close_to_tell": 1}, "on_each_pair's_order": {"agree": 1, "disagree": 0}, "mean_difference": 2.55, "mean_absolute_difference_as_percent_of_the_mean_size": null, "mean_absolute_difference_in_changes_between_members_as_percent_of_their_mean_size": 2.0}, "ωB97M-V in C-PCM against ωB97M-V": {"on_each_member's_sign": {"agree": 1, "disagree": 0, "too_close_to_tell": 1}, "on_each_pair's_order": {"agree": 1, "disagree": 0}, "mean_difference": 0.6, "mean_absolute_difference_as_percent_of_the_mean_size": null, "mean_absolute_difference_in_changes_between_members_as_percent_of_their_mean_size": 4.0}}}]}